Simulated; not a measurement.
{"formula": "C16H20N6O8Zn", "space_group": "P-1", "property": "Bader charges", "method": {"name": "r²SCAN+rVV10, with Bader's analysis of the density", "program": "our DFT code", "known_error": "In our tests on over 100 crystals, our DFT code's and VASP's mean charges of an element differed by 0.01 e in the median, and by about 0.3 e at most, in perchlorates, where our DFT code's match a calculation with all the electrons."}, "notes": ["Sites are numbered by element in the order of the structure's list, and are given only where an element's atoms differ by 0.05 e or more.", "A Bader charge is not an oxidation state: in a salt it's usually smaller, and in an alloy it also counts how the atoms share the space.", "Our own script averages the atoms' charges, and gives any maximum of the density on a bond between two like atoms of a non-metal or metalloid to those atoms.", "The remaining notes are on the crystal's structure and ground state.", "In a crystal of molecules, the gap in r²SCAN+rVV10 was typically 35 to 45% narrower than by G₀W₀ in our tests."], "structure": {"cell": {"a": 7.399, "b": 7.495, "c": 8.619, "alpha": 84.87, "beta": 72.45, "gamma": 69.47}, "sites": [["Zn", "1a", 0, 0, 0], ["C", "2i", 0.0621, 0.2422, 0.4399], ["C", "2i", 0.1059, 0.6549, 0.4416], ["C", "2i", 0.1376, 0.7126, 0.2788], ["C", "2i", 0.15, 0.0225, 0.6475], ["C", "2i", 0.1942, 0.0753, 0.4847], ["C", "2i", 0.2753, 0.8411, 0.6953], ["C", "2i", 0.3144, 0.5955, 0.1508], ["C", "2i", 0.3702, 0.9512, 0.3691], ["O", "2i", 0.1762, 0.4509, 0.7978], ["O", "2i", 0.224, 0.7886, 0.8442], ["O", "2i", 0.2189, 0.1317, 0.0017], ["O", "2i", 0.4244, 0.9881, 0.22], ["N", "2i", 0.0106, 0.872, 0.2358], ["N", "2i", 0.4339, 0.7295, 0.5872], ["N", "2i", 0.4743, 0.7902, 0.4305], ["H", "2i", 0.0898, 0.2884, 0.3147], ["H", "2i", 0.1651, 0.3725, 0.894], ["H", "2i", 0.1959, 0.5647, 0.8277], ["H", "2i", 0.217, 0.5285, 0.4705], ["H", "2i", 0.2701, 0.0935, 0.0972], ["H", "2i", 0.2653, 0.5114, 0.0849], ["H", "2i", 0.3793, 0.6852, 0.0616], ["H", "2i", 0.3447, 0.0865, 0.9105], ["H", "2i", 0.4013, 0.3046, 0.6494], ["H", "2i", 0.4267, 0.4968, 0.2041]], "relaxed_in": "r²SCAN+rVV10", "starting_structure": "a measured one from the Crystallography Open Database"}, "values": {"mean_charges_e": {"Zn": 1.38, "C": 0.48, "O": -1.26, "N": -1.0, "H": 0.35}, "charges_of_unlike_sites_e": {"C1": -0.02, "C2": 0.0, "C3": 0.57, "C4": 0.52, "C5": 0.0, "C6": 1.41, "C7": -0.03, "C8": 1.43, "N1": -1.33, "N2": -0.76, "N3": -0.9, "H1": 0.11, "H2": 0.61, "H3": 0.63, "H4": 0.11, "H5": 0.64, "H6": 0.05, "H7": 0.07, "H8": 0.64, "H9": 0.52, "H10": 0.08}, "mean_basin_volumes_Å3": {"Zn": 9.4, "C": 8.0, "O": 16.7, "N": 12.9, "H": 3.9}}, "ground_state": {"method": "r²SCAN+rVV10", "program": "our DFT code", "energy_above_hull_meV_per_atom": 169, "magnetic_order": "none"}, "notes_on_the_results": {"notes": ["The remaining notes are on the crystal's structure and ground state.", "Its volume ends 7% smaller than in the measured structure from which it began. The calculation leaves out thermal and zero-point expansion."]}, "run_times": {"this_property": ["Our DFT code, r²SCAN+rVV10 single point with Bader charges (51 atoms, 100 k-points): 20 s on 16 vCPUs (AMD EPYC)."]}}